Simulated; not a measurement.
{"formula": "Ca", "space_group": "Fm-3m", "property": "the elastic constants, and the bulk, shear and Young's moduli", "method": {"name": "small strains, starting from the crystal as relaxed in r²SCAN+rVV10", "program": "our DFT code", "run_in": "r²SCAN+rVV10", "as_run": ["Our DFT code strained the relaxed crystal, in r²SCAN+rVV10."], "in_general": "The cell is strained slightly along each independent direction, its atoms are relaxed, and the elastic constants are read from the stresses, in the ground state's own method and magnetic order. The moduli are Hill's means for a dense polycrystal at 0 K. They say how a perfect crystal gives at first, and nothing of when it yields or breaks. Our DFT code, VASP or ABINIT gives the forces and stresses, and our own scripts fit the constants to them. Outside our DFT code they also relax the atoms, and they correct VASP's stress for its cutoff."}, "notes": ["Our DFT code strained the relaxed crystal, in r²SCAN+rVV10."], "caution": "Some of these results are doubtful; see the notes after them.", "structure": {"cell": {"a": 5.547}, "sites": [["Ca", "4a", 0, 0, 0]], "relaxed_in": "r²SCAN+rVV10", "starting_structure": "a measured one from the Crystallography Open Database"}, "values": {"bulk_modulus_in_GPa": 18, "shear_modulus_in_GPa": 9, "Young's_modulus_in_GPa": 23}, "notes_on_the_results": {"notes": ["Elastic constants in GPa (atoms relaxed under strains of about 2%): C₁₁ = 22.8, C₁₂ = 15.6, C₄₄ = 16.5.", "A polycrystal, by Hill's mean: bulk modulus 18.0 GPa, shear modulus 9.1 GPa, Young's modulus 23.3 GPa, Poisson's ratio 0.28. The crystal is so anisotropic that the mean is only a rough guide, since Reuss's and Voigt's bounds put the shear modulus between 6.8 and 11.3 GPa."]}, "run_times": {"this_calculation": ["Our DFT code, r²SCAN+rVV10 relaxation in a fixed cell for the elastic constants, 2 runs (1 atom, 21×21×21 k-mesh, 1 step): 7 to 10 s each on 16 vCPUs (Intel Xeon)."]}}